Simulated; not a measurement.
{"formula": "Ta6W3Mo", "space_group": "P2_1/m", "property": "Bader charges", "method": {"name": "r²SCAN, with Bader's analysis of the density", "program": "our DFT code", "known_error": "In our tests on over 100 crystals, our DFT code's and VASP's mean charges of an element differed by 0.01 e in the median, and by about 0.3 e at most, in perchlorates, where our DFT code's match a calculation with all the electrons."}, "notes": ["Sites are numbered by element in the order of the structure's list, and are given only where an element's atoms differ by 0.05 e or more.", "A Bader charge is not an oxidation state: in a salt it's usually smaller, and in an alloy it also counts how the atoms share the space.", "Our own script averages the atoms' charges, and gives any maximum of the density on a bond between two like atoms of a non-metal or metalloid to those atoms.", "Electrons between the atoms, as in an electride, count as an atom's unless the density has a maximum there.", "The values leave out spin–orbit coupling."], "structure": {"cell": {"a": 7.947, "b": 4.577, "c": 9.723, "beta": 105.96}, "sites": [["Ta", "2e", 0.046, 0.25, 0.4007], ["Ta", "2e", 0.2514, 0.25, 0.9971], ["Ta", "2e", 0.3496, 0.25, 0.301], ["Ta", "2e", 0.4461, 0.25, 0.6027], ["Ta", "2e", 0.6528, 0.25, 0.1976], ["Ta", "2e", 0.8538, 0.25, 0.8024], ["W", "2e", 0.1488, 0.25, 0.6992], ["W", "2e", 0.7466, 0.25, 0.501], ["W", "2e", 0.9531, 0.25, 0.1012], ["Mo", "2e", 0.5516, 0.25, 0.8987]], "relaxed_in": "r²SCAN", "starting_structure": "a calculated one from the Alexandria database"}, "values": {"mean_charges_e": {"Ta": 0.48, "W": -0.77, "Mo": -0.58}, "charges_of_unlike_sites_e": {"Ta1": 0.63, "Ta2": 0.57, "Ta3": 0.18, "Ta4": 0.43, "Ta5": 0.58, "Ta6": 0.52, "W1": -0.74, "W2": -0.82, "W3": -0.76}, "mean_basin_volumes_Å3": {"Ta": 15.7, "W": 19.3, "Mo": 18.1}}, "ground_state": {"method": "r²SCAN", "program": "our DFT code", "energy_above_hull_meV_per_atom": 21, "magnetic_order": "none"}, "run_times": {"this_property": ["Our DFT code, r²SCAN single point with Bader charges (20 atoms, 270 k-points): 72 s on 16 vCPUs (Intel Xeon)."]}}